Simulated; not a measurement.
{"formula": "Ca2SiO4", "space_group": "C2/c", "property": "Bader charges", "method": {"name": "r²SCAN, with Bader's analysis of the density", "program": "our DFT code", "known_error": "In our tests on over 100 crystals, our DFT code's and VASP's mean charges of an element differed by 0.01 e in the median, and by about 0.3 e at most, in perchlorates, where our DFT code's match a calculation with all the electrons."}, "notes": ["Sites are numbered by element in the order of the structure's list, and are given only where an element's atoms differ by 0.05 e or more.", "A Bader charge is not an oxidation state: in a salt it's usually smaller, and in an alloy it also counts how the atoms share the space.", "Our own script averages the atoms' charges, and gives any maximum of the density on a bond between two like atoms of a non-metal or metalloid to those atoms.", "The remaining notes are on the crystal's structure and ground state.", "The gap in r²SCAN is typically 20 to 30% too narrow, by our tests."], "values": {"mean_charges_e": {"Ca": 1.61, "Si": 3.3, "O": -1.63}, "charges_of_unlike_sites_e": {"Ca1": 1.58, "Ca2": 1.64, "Ca3": 1.62}, "mean_basin_volumes_Å3": {"Ca": 12.1, "Si": 2.8, "O": 16.0}}, "structure": {"cell": {"a": 16.389, "b": 5.401, "c": 9.981, "beta": 124.71}, "sites": [["Ca", "4c", 0.25, 0.25, 0], ["Ca", "4e", 0, 0.6378, 0.25], ["Ca", "8f", 0.1638, 0.2349, 0.5924], ["Si", "8f", 0.1066, 0.2107, 0.2099], ["O", "8f", 0.0053, 0.306, 0.4068], ["O", "8f", 0.1159, 0.0781, 0.767], ["O", "8f", 0.1677, 0.3934, 0.3704], ["O", "8f", 0.1706, 0.2228, 0.1279]], "relaxed_in": "r²SCAN", "starting_structure": "a calculated one from the Alexandria database"}, "ground_state": {"method": "r²SCAN", "program": "our DFT code", "energy_above_hull_meV_per_atom": 57, "magnetic_order": "none"}, "notes_on_the_results": {"notes": ["The remaining notes are on the crystal's structure and ground state.", "The crystal lies 57 meV per atom above another structure of this formula, a measured one (COD 9014595) in space group Pnma."]}, "run_times": {"this_property": ["Our DFT code, r²SCAN single point with Bader charges (28 atoms, 120 k-points): 15 s on 16 vCPUs (AMD EPYC)."]}}